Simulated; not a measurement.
{"formula": "CsNaNbCl6", "space_group": "P-31c", "property": "magnetic ground state among collinear orders", "method": {"name": "r²SCAN+rVV10", "program": "dft", "known_error": "On insulators without a U in our tests, it told rightly whether a magnet has a net moment or is an antiferromagnet in 124 of 135, missed measured ordered moments by 0.4 μB on average, and gave an order to 9 of 22 that really have none. Its competing phases and elements may have used any of our builds. Put on one zero, their energies agreed within 0.13 meV per atom in nine of ten, but about one magnetic run in fifty ended in another state."}, "notes": ["The moments are spins alone, and a site's is that within a sphere whose radius is about 0.4 of its atom's shortest bond. That holds only a third to three quarters of a 4d or 5d ion's spin.", "Without a U, the gap in r²SCAN+rVV10 of a compound with moments on an open d shell can be several times too narrow."], "caution": "Some of these results are doubtful; see the notes after them.", "structure": {"cell": {"a": 6.789, "c": 15.063}, "sites": [["Cs", "2b", 0, 0, 0], ["Na", "2c", "1/3", "2/3", 0.25], ["Nb", "2d", "2/3", "1/3", 0.25], ["Cl", "12i", 0.0362, 0.3843, 0.6557]], "relaxed_in": "r²SCAN+rVV10", "starting_structure": "a calculated one from the Alexandria database"}, "values": {"magnetic_order": "ferromagnetic", "kind_of_order_is_decided_in_this_method": false, "net_moment_μB_per_formula_unit": 1.0, "magnetisation_T": 0.039, "site_moments_μB": {"Nb": 0.64}, "list_of_orders_from_another_structure_or_filling": [{"order": "parallel spins", "energy_meV_per_magnetic_atom": 0}, {"order": "spins opposed in none of the Nb–Nb pairs at 6.77 Å and half at 8.47 Å", "energy_meV_per_magnetic_atom": 0.0}, {"order": "spins opposed in none of the Nb–Nb pairs at 6.77 Å and all at 8.47 Å", "energy_meV_per_magnetic_atom": 0.0}, {"order": "spins opposed in half of the Nb–Nb pairs at 6.77 Å and all at 8.47 Å", "energy_meV_per_magnetic_atom": 0.1}, {"order": "spins opposed in all of the Nb–Nb pairs at 6.77 Å and none at 8.47 Å", "energy_meV_per_magnetic_atom": 1.3}]}, "ground_state": {"method": "r²SCAN+rVV10", "program": "dft", "energy_above_hull_meV_per_atom": 72}, "notes_on_the_results": {"notes": ["By their coarse meshes of k-points, the list's energies can be several meV off.", "The runs in the list of orders had another structure, spin state or filling of the orbitals than the ground state, so their energies don't measure the coupling of its spins.", "The magnetic order is undecided, since the lowest states are too close to rank with confidence. One of them has opposed spins and no net moment, and the values are for another.", "This is the lowest state found from 16 collinear starts. The list's distances and energies, per Nb, are from rougher runs with fewer k-points, on one structure close to the final one. With the two compared states relaxed and with the full k-points, the best other state (spins opposed in none of the pairs at 6.77 Å and all at 8.47 Å) lies within 0.1 meV per Nb of it. The gap depends on the order: in r²SCAN+rVV10 and on the same k-points, another state, with opposed spins and no net moment, has a gap that is 0.05 eV wider. In the rougher runs, an opposed order at +0.1 meV per Nb has a gap in r²SCAN+rVV10 that is 0.14 eV wider than parallel spins'. The list leaves out further states, from +0.1 up.", "Parallel spins gain 120 meV per Nb on leaving the crystal's symmetry, under which the electrons share a degenerate level's orbitals equally. That comes from filling some of those orbitals rather than others, together with the distortion, and mostly from the filling if the atoms hardly move.", "A distortion to a lower symmetry strains the crystal by up to 0.8% and shifts atoms by up to 0.04 Å, which is averaged out in the structure that is given. Before that averaging, Nb has 6 Cl (2 at 2.41, 2 at 2.43 and 2 at 2.44 Å)."]}}